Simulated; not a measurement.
{"formula": "SrCa5S6", "space_group": "C2/m", "property": "point defect", "of": {"defect": "Ca on Sr's site"}, "method": {"name": "r²SCAN supercell at one k-point, searched from several starting structures in PBEsol, corrected for its size, and set against HSE06's band edges", "program": "VASP 6.6.1, with our DFT code for the band edges and the permittivity, and pydefect 0.10.1 for the correction"}, "notes": ["An electron that might trap itself beside it wasn't sought. Only the nearest neighbours are listed, so longer bonds may be left out. HSE06 often makes so wide a gap too narrow, by a few tenths of an eV or, in the widest, by over 2 eV, so levels may lie further from one edge or both than is given, and one just inside the true gap may be missed. The edges' error also passes into the formation energies of charged states, and of those with a shallow or localised carrier.", "The remaining notes are on the crystal's structure and ground state.", "The gap in r²SCAN is typically 20 to 30% too narrow, by our tests."], "values": {"host_band_gap_eV": 3.42, "stable_charges": [0], "transition_levels": [], "formation_energy_with_fermi_level_at_valence_band_top_eV": {"+2": 0.82, "0": -0.09}, "formation_energy_with_fermi_level_in_mid_gap_eV": -0.09, "growth_for_these_energies": {"favours_the_defect": "most", "chemical_potentials_from_elements_at_0_K_eV": {"Ca": 0.0, "Sr": -0.01}, "in_equilibrium_with": ["the phases into which the crystal would decompose, in its place", "solid CaS from the Materials Project", "solid SrS from the Materials Project"]}}, "structure": {"cell": {"a": 7.053, "b": 12.215, "c": 7.05, "beta": 109.49}, "sites": [["Sr", "2a", 0, 0, 0], ["Ca", "2d", 0, 0.5, 0.5], ["Ca", "4g", 0, 0.3331, 0], ["Ca", "4h", 0, 0.1664, 0.5], ["S", "4i", 0.2561, 0, 0.7447], ["S", "8j", 0.2446, 0.3294, 0.746]], "relaxed_in": "r²SCAN", "starting_structure": "a calculated one from the Alexandria database"}, "ground_state": {"method": "r²SCAN", "program": "our DFT code", "energy_above_hull_meV_per_atom": 10, "magnetic_order": "none"}, "notes_on_the_results": {"notes": ["Charges from +2 to −2 were calculated, in a supercell of 48 atoms whose images lie 10.8 Å apart. There, at one mean-value k-point, away from Γ, VASP relaxed 16 defect structures with PBEsol, and then, with r²SCAN, the best at each charge that the defect held. A relaxation stops, often at its first step in the second functional, once it is predicted to gain under 4 meV more in the first or 8 meV in the second, and that gain is counted. One that runs out of steps may have up to 50 meV left. The size correction (after Kumagai and Oba) uses a static permittivity of 11.0.", "Aligned by the mean electrostatic potential, HSE06's valence-band top lies 0.40 eV below r²SCAN's, and its conduction-band bottom 0.20 eV above r²SCAN's, whose gap is 2.82 eV with the supercell's settings. Unless it is said below, a deep level stays put while those edges move, so its depth changes by that edge's shift.", "The defect is neutral at every Fermi level, with no level in the gap. No positive state was found to be stable in the gap (though the crossing (+2/0) lies only 0.45 eV inside the valence band).", "At a charge of 0, it has 6 S at 2.87 Å, where Sr had 6 S at 2.94 Å.", "These energies put the crystal 10 meV per atom above its competing phases of other formulas, which is within the functional's error, so it is taken as level with them, which narrows the chemical potentials' range or fixes them.", "When neutral it costs about nothing, so it mixes freely with the host."], "on_the_method": {"known_error": "This sort of defect wasn't checked systematically, but donors' levels deeper than 0.1 eV were 0.4 eV from measured ones on average, and anion vacancies' 0.6 eV; formation energies were 0.5 eV off for Schottky and Frenkel pairs, nearly all in halides, and a like calculation of neutral oxygen vacancies was 0.8 eV off."}}, "run_times": {"this_property": ["Our DFT code, r²SCAN single point (12 atoms, 36 k-points): 7 s on 4 vCPUs (AMD EPYC).", "Our DFT code, HSE06 single point with band energies (12 atoms, 36 k-points, bands at 1 k-point): 30 s on 16 vCPUs (AMD EPYC).", "Our DFT code, r²SCAN single point with band energies (12 atoms, 4×4×4 k-mesh, bands at 4 k-points): 8 s on 4 vCPUs (AMD EPYC).", "Our DFT code, r²SCAN DFPT Γ-point phonons, permittivity and Born charges with their ground state (12 atoms, 36 k-points, further k-points of its own for the field's response): 26 s on 16 vCPUs (AMD EPYC).", "pydefect, finite-size charge corrections, 16 runs: 3 to 4 s each on 4 vCPUs (AMD EPYC), summing to 53 s.", "Its runs, timed or not, include those on the perfect crystal, and any on an element, but not those behind its hull of competing phases."]}}